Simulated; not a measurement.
{"formula": "Zn2Ga3Al", "space_group": "Cmmm", "property": "orbital make-up of the electronic states", "method": {"name": "r²SCAN, with Löwdin's projections of the states", "program": "our DFT code", "known_error": "In our tests on 61 crystals, our DFT code and VASP agreed within 0.05 eV on a centre and 1 point on a share nine times in ten, but another choice of orbitals often changes a share by 10 to 60% of itself, and typically moves a centre by 0.1 eV, or by 0.3 for an early metal's d and 0.7 for a metal's p."}, "notes": ["Our DFT code projects the states on free atoms' orbitals, made orthogonal by Löwdin's method, and our own script averages over energy, so counts and shares are approximate.", "A shell's centre is the mean energy of the middle 80% of its filled states, over all its element's atoms, and its marks are the means around their 10% and 90% points. Its count includes its share of the bonds, so a formally empty shell has one too.", "In our tests against measurement (in arXiv:1505.05245 and arXiv:2007.11150), r²SCAN put the d states of Zn and Cd 1.6 to 3.2 eV too high.", "Energies are from the Fermi level, and states are counted down to −17 eV. A shell may have gaps between its marks, so its centre is a mean and needn't be a level. Weight in a distant band can pull a mark far out, and the centre too.", "Densities of states are of both spins, and are converged to about 5%, except beside narrow peaks and in dips. Those at the Fermi level are averaged over about 0.1 eV, so beside a steep edge they take in its tail.", "The rest of the states lies in shells that aren't named, such as most elements' outer s, or in no orbital, as between the atoms. Most metals' empty p shells aren't projected on, so their neighbours' counts and shares take in part of that weight."], "structure": {"cell": {"a": 5.133, "b": 7.715, "c": 5.118}, "sites": [["Zn", "4i", 0, 0.3355, 0], ["Ga", "2c", 0.5, 0, 0.5], ["Ga", "4j", 0, 0.167, 0.5], ["Al", "2a", 0, 0, 0]], "relaxed_in": "r²SCAN", "starting_structure": "a calculated one from the Alexandria database"}, "values": {"filled_shells": {"Zn 3d": {"electrons_per_atom": 10.0, "centre_eV": -7.82, "lower_mark_eV": -8.2, "upper_mark_eV": -7.4}, "Ga 4s": {"electrons_per_atom": 1.2, "centre_eV": -5.94, "lower_mark_eV": -10.6, "upper_mark_eV": -1.0}, "Ga 4p": {"electrons_per_atom": 2.2, "centre_eV": -4.52, "lower_mark_eV": -9.3, "upper_mark_eV": -0.8}, "Al 3p": {"electrons_per_atom": 2.5, "centre_eV": -3.82, "lower_mark_eV": -8.8, "upper_mark_eV": -0.7}}, "states_at_the_fermi_level_per_eV_per_atom": 0.39, "mean_states_per_eV_per_atom_in_ranges_from_the_fermi_level": {"−1.5 to 0 eV": 0.32, "−0.3 to 0 eV": 0.4, "0 to 0.3 eV": 0.37, "0 to 1.5 eV": 0.37}, "shares_at_the_fermi_level_percent": {"Ga 4p": 38, "Ga 4s": 18, "Al 3p": 17, "Zn 3d": 1, "the rest": 27}, "states_at_the_fermi_level_per_eV_per_atom_of_its_element": {"Zn 3d": 0.013, "Ga 4s": 0.14, "Ga 4p": 0.29, "Al 3p": 0.38}}, "ground_state": {"method": "r²SCAN", "program": "our DFT code", "energy_above_hull_meV_per_atom": 142, "magnetic_order": "none"}, "notes_on_the_results": {"notes": ["Within 1.5 eV of the Fermi level the density of states, per eV and atom and averaged over about 0.1 eV, is highest (0.40) at −0.10 eV. Within 1.5 eV of the Fermi level it is lowest (0.27) at −0.75 eV."]}, "run_times": {"this_property": ["Our DFT code, r²SCAN single point with density of states (6 atoms, 448 k-points, 2,925-point k-mesh for the density of states): 12 s on 16 vCPUs (AMD EPYC)."]}}